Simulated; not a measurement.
{"formula": "VF5", "space_group": "P2_12_12_1", "property": "phonon spectrum", "method": {"name": "harmonic phonons by finite displacements in r²SCAN+rVV10", "program": "The DFT code for the forces and phonopy 4.13 for the interpolation, with our own scripts for the force constants and sums", "known_error": "In our tests of r²SCAN on insulators without moments, the highest optical frequency at Γ, without any longitudinal shift, was typically 1.3% from the measured one (91 crystals) and the entropy at 298 K 1.2% (62), with nine in ten within about 6 and 4%, but one soft polar mode was 30% too low."}, "notes": ["The force constants are from frozen waves at 8 distinct wavevectors, on a superlattice that is at least 9 Å across.", "The LO–TO splitting is from Born charges and ε∞ found by perturbation theory with r²SCAN.", "The optical frequencies at Γ are without the shift of the longitudinal modes.", "The sums over the modes are given whether or not the crystal survives to each temperature, and leave out anharmonicity and thermal expansion.", "An instability between the calculated wavevectors could be missed, as could a weak one to a uniform strain.", "The Debye temperature is that of a Debye spectrum with the same mean frequency, and can lie far from the usual one, which rests on the sound waves.", "The dispersion's lines are in the reciprocal axes of the conventional cell, and run from Γ up to the wave that doubles the primitive cell. A point with * is interpolated, which is least sure for the lowest branches, and can make a real mode imaginary. At ζ = 0 the longitudinal modes have their shift for that direction. On a superlattice under 10 Å across, a low mode with * can be off by half or more, as one was in our test of HfVGe. Here the interpolation may well make the lowest modes too soft.", "Wavevectors q are in the reciprocal axes of the conventional cell.", "The remaining notes are on the crystal's structure and ground state.", "The gap of a halide in r²SCAN+rVV10 is typically 25 to 35% too narrow, by our tests."], "caution": "Some of these results are doubtful; see the notes after them.", "structure": {"cell": {"a": 4.721, "b": 5.187, "c": 12.226}, "sites": [["V", "4a", 0.2781, 0.1272, 0.3934], ["F", "4a", 0.0308, 0.814, 0.0382], ["F", "4a", 0.1307, 0.8644, 0.4582], ["F", "4a", -0.0998, 0.5936, 0.2265], ["F", "4a", -0.0797, 0.0299, 0.8559], ["F", "4a", 0.0946, 0.5672, 0.8642]], "relaxed_in": "r²SCAN+rVV10", "starting_structure": "a calculated one from the Materials Project"}, "values": {"has_imaginary_modes": null, "highest_frequency_cm-1": 860, "optical_frequencies_at_gamma_cm-1": [31, 38, 52, 62, 73, 79, 85, 89, 99, 108, 108, 117, 118, 125, 130, 133, 152, 157, 160, 162, 162, 186, 186, 188, 188, 224, 245, 249, 250, 267, 273, 275, 281, 285, 286, 291, 305, 312, 316, 323, 323, 337, 338, 343, 346, 367, 368, 380, 382, 419, 419, 478, 518, 682, 688, 695, 697, 740, 746, 748, 754, 763, 765, 773, 774, 774, 800, 810, 820], "highest_longitudinal_frequency_at_gamma_cm-1": 860, "frequencies_at_zone_boundary_cm-1": {"q = (0, 0, 1/2)": [21, 21, 23, 23, 40, 40, 67, 67, 84, 84, 88, 88, 108, 108, 121, 121, 130, 130, 138, 138, 158, 158, 164, 164, 188, 188, 189, 189, 236, 236, 250, 250, 273, 273, 285, 285, 287, 287, 304, 304, 315, 315, 323, 323, 337, 337, 347, 347, 368, 368, 383, 383, 419, 419, 518, 518, 684, 684, 701, 701, 743, 743, 757, 757, 770, 770, 772, 772, 804, 804, 825, 825], "q = (0, 1/2, 1/2)": [40, 40, 50, 50, 59, 59, 73, 73, 84, 84, 96, 96, 102, 102, 120, 120, 130, 130, 138, 138, 150, 150, 163, 163, 189, 189, 199, 199, 237, 237, 250, 250, 272, 272, 276, 276, 286, 286, 291, 291, 313, 313, 323, 323, 340, 340, 343, 343, 369, 369, 377, 377, 420, 420, 493, 493, 687, 687, 698, 698, 743, 743, 753, 753, 764, 764, 766, 766, 805, 805, 851, 851], "q = (0, 1/2, 0)": [41, 41, 53, 53, 58, 58, 71, 71, 84, 84, 97, 97, 103, 103, 116, 116, 131, 131, 140, 140, 150, 150, 164, 164, 189, 189, 199, 199, 237, 237, 249, 249, 271, 271, 277, 277, 285, 285, 291, 291, 313, 313, 323, 323, 339, 339, 344, 344, 369, 369, 377, 377, 420, 420, 493, 493, 687, 687, 697, 697, 743, 743, 749, 749, 761, 761, 777, 777, 804, 804, 850, 850], "q = (1/2, 0, 1/2)": [45, 45, 60, 60, 75, 75, 84, 84, 95, 95, 103, 103, 125, 125, 129, 129, 150, 150, 153, 153, 163, 163, 168, 168, 204, 204, 204, 204, 217, 217, 220, 220, 269, 269, 270, 270, 298, 298, 308, 308, 319, 319, 323, 323, 335, 335, 337, 337, 374, 374, 374, 374, 460, 460, 466, 466, 684, 684, 689, 689, 746, 746, 757, 757, 762, 762, 769, 769, 813, 813, 823, 823], "q = (1/2, 0, 0)": [48, 48, 57, 57, 76, 76, 82, 82, 93, 93, 109, 109, 124, 124, 129, 129, 148, 148, 153, 153, 159, 159, 172, 172, 201, 201, 206, 206, 213, 213, 224, 224, 266, 266, 273, 273, 299, 299, 308, 308, 319, 319, 323, 323, 336, 336, 336, 336, 373, 373, 375, 375, 460, 460, 466, 466, 684, 684, 689, 689, 746, 746, 753, 753, 766, 766, 772, 772, 811, 811, 823, 823], "q = (1/2, 1/2, 0)": [61, 61, 62, 62, 80, 80, 84, 84, 97, 97, 100, 100, 123, 123, 130, 130, 152, 152, 152, 152, 166, 166, 169, 169, 198, 198, 203, 203, 213, 213, 216, 216, 267, 267, 270, 270, 299, 299, 300, 300, 320, 320, 320, 320, 338, 338, 339, 339, 371, 371, 372, 372, 458, 458, 458, 458, 688, 688, 689, 689, 753, 753, 754, 754, 784, 784, 791, 791, 799, 799, 814, 814], "q = (1/2, 1/2, 1/2)": [62, 62, 62, 62, 84, 84, 84, 84, 96, 96, 96, 96, 127, 127, 127, 127, 152, 152, 152, 152, 167, 167, 167, 167, 201, 201, 201, 201, 214, 214, 214, 214, 268, 268, 268, 268, 300, 300, 300, 300, 320, 320, 320, 320, 338, 338, 338, 338, 372, 372, 372, 372, 458, 458, 458, 458, 689, 689, 689, 689, 754, 754, 754, 754, 785, 785, 785, 785, 808, 808, 808, 808]}, "dispersion_cm-1": {"(ζ, 0, 0)": {"ζ = 0": [0, 0, 0, 31, 38, 52, 61, 78, 79, 89, 94, 107, 108, 111, 118, 125, 130, 133, 152, 157, 159, 162, 162, 185, 186, 186, 188, 224, 224, 245, 249, 255, 267, 275, 281, 285, 286, 291, 295, 305, 312, 318, 323, 323, 338, 340, 343, 346, 367, 368, 380, 382, 419, 455, 478, 518, 682, 688, 695, 697, 746, 748, 754, 763, 765, 773, 774, 774, 800, 810, 820, 833], "ζ = 1/4*": [22, 33, 45, 47, 55, 65, 67, 81, 92, 102, 112, 112, 114, 121, 123, 129, 135, 152, 153, 154, 157, 160, 164, 178, 187, 189, 194, 216, 224, 234, 243, 253, 253, 255, 278, 286, 287, 298, 299, 311, 315, 319, 322, 324, 335, 339, 340, 343, 369, 370, 378, 380, 433, 457, 473, 495, 683, 688, 688, 693, 745, 747, 749, 763, 763, 770, 772, 788, 790, 810, 827, 829], "ζ = 1/2": [48, 48, 57, 57, 76, 76, 82, 82, 93, 93, 109, 109, 124, 124, 129, 129, 148, 148, 153, 153, 159, 159, 172, 172, 201, 201, 206, 206, 213, 213, 224, 224, 266, 266, 273, 273, 299, 299, 308, 308, 319, 319, 323, 323, 336, 336, 336, 336, 373, 373, 375, 375, 460, 460, 466, 466, 684, 684, 689, 689, 746, 746, 753, 753, 766, 766, 772, 772, 811, 811, 823, 823]}, "(0, ζ, 0)": {"ζ = 0": [0, 0, 0, 31, 38, 52, 61, 73, 79, 85, 89, 99, 107, 108, 117, 118, 125, 130, 133, 152, 157, 160, 162, 162, 186, 187, 188, 188, 224, 245, 249, 250, 267, 273, 275, 281, 285, 288, 291, 312, 316, 316, 323, 328, 337, 338, 343, 346, 367, 368, 380, 383, 419, 419, 478, 528, 682, 688, 695, 705, 740, 746, 748, 763, 765, 769, 774, 774, 800, 805, 810, 860], "ζ = 1/4*": [25, 29, 37, 40, 50, 56, 67, 72, 83, 84, 88, 96, 107, 108, 116, 118, 125, 132, 134, 149, 153, 156, 163, 164, 187, 188, 194, 194, 228, 244, 249, 250, 270, 272, 273, 282, 285, 286, 289, 303, 314, 315, 322, 326, 338, 339, 343, 345, 368, 368, 379, 380, 419, 420, 484, 510, 685, 686, 695, 703, 741, 744, 749, 758, 761, 766, 767, 791, 792, 807, 829, 858], "ζ = 1/2": [41, 41, 53, 53, 58, 58, 71, 71, 84, 84, 97, 97, 103, 103, 116, 116, 131, 131, 140, 140, 150, 150, 164, 164, 189, 189, 199, 199, 237, 237, 249, 249, 271, 271, 277, 277, 285, 285, 291, 291, 313, 313, 323, 323, 339, 339, 344, 344, 369, 369, 377, 377, 420, 420, 493, 493, 687, 687, 697, 697, 743, 743, 749, 749, 761, 761, 777, 777, 804, 804, 850, 850]}, "(0, 0, ζ)": {"ζ = 0": [0, 0, 0, 31, 38, 52, 61, 73, 79, 85, 89, 99, 108, 108, 117, 118, 125, 130, 134, 152, 157, 160, 162, 162, 186, 188, 188, 192, 224, 245, 249, 250, 273, 275, 281, 285, 286, 291, 304, 305, 312, 316, 323, 324, 337, 338, 346, 348, 367, 368, 382, 383, 419, 419, 518, 518, 682, 688, 697, 703, 740, 746, 754, 762, 765, 770, 773, 774, 800, 810, 820, 828], "ζ = 1/4*": [11, 12, 20, 29, 33, 55, 58, 72, 80, 86, 88, 92, 108, 109, 117, 124, 124, 131, 133, 147, 158, 159, 163, 163, 187, 188, 188, 190, 228, 243, 249, 250, 273, 274, 283, 285, 286, 290, 304, 305, 313, 316, 323, 324, 337, 338, 346, 348, 368, 368, 383, 383, 419, 419, 518, 518, 683, 687, 699, 702, 741, 745, 755, 760, 768, 770, 772, 774, 801, 808, 822, 827], "ζ = 1/2": [21, 21, 23, 23, 40, 40, 67, 67, 84, 84, 88, 88, 108, 108, 121, 121, 130, 130, 138, 138, 158, 158, 164, 164, 188, 188, 189, 189, 236, 236, 250, 250, 273, 273, 285, 285, 287, 287, 304, 304, 315, 315, 323, 323, 337, 337, 347, 347, 368, 368, 383, 383, 419, 419, 518, 518, 684, 684, 701, 701, 743, 743, 757, 757, 770, 770, 772, 772, 804, 804, 825, 825]}}, "density_of_states": {"bin_width_cm-1": 50, "percent_of_modes": [3, 11, 12, 12, 7, 9, 13, 6, 2, 3, 0, 0, 0, 5, 3, 9, 4, 0]}, "mean_frequency_cm-1": 342, "mean_frequency_by_element_cm-1": {"V": 388, "F": 333}, "debye_temperature_of_the_mean_frequency_K": 657, "widest_gap_cm-1": 154, "branch_groups": [{"branches": 44, "range_cm-1": [0, 328], "kinetic_energy_percent": {"F": 85, "V": 15}}, {"branches": 4, "range_cm-1": [335, 348], "kinetic_energy_percent": {"F": 76, "V": 24}}, {"branches": 4, "range_cm-1": [367, 383], "kinetic_energy_percent": {"F": 97}}, {"branches": 4, "range_cm-1": [419, 528], "kinetic_energy_percent": {"F": 97}}, {"branches": 4, "range_cm-1": [682, 705], "kinetic_energy_percent": {"F": 93}}, {"branches": 12, "range_cm-1": [740, 860], "kinetic_energy_percent": {"F": 69, "V": 31}}], "zero_point_energy_meV_per_atom": 63.7, "vibrational_free_energy_meV_per_atom": {"50 K": 63, "100 K": 61, "200 K": 48, "298 K": 28, "600 K": -71, "1000 K": -257}, "vibrational_entropy_J_per_K_mol_atoms": {"50 K": 2.6, "100 K": 7.4, "200 K": 16.3, "298 K": 23.4, "600 K": 38.4, "1000 K": 50.5}, "isochoric_heat_capacity_J_per_K_mol_atoms": {"50 K": 4.5, "100 K": 9.7, "200 K": 16.0, "298 K": 19.3, "600 K": 23.1, "1000 K": 24.2}, "isochoric_specific_heat_at_298_K_J_per_g_K": 0.793, "mean_on_site_force_constant_N_per_m": {"V": 714, "F": 186}, "rms_displacement_along_one_axis_at_298_K_Å": null, "rms_displacement_along_one_axis_at_0_K_Å": null, "rms_displacement_by_axis_at_298_K_Å": null}, "ground_state": {"method": "r²SCAN+rVV10", "program": "dft", "energy_above_hull_meV_per_atom": 0, "magnetic_order": "none"}, "notes_on_the_results": {"notes": ["No mode is imaginary at the wavevectors that were calculated. Between them the interpolation dips to 11i cm⁻¹ in a few modes, which is probably its own error. Calculated directly at q = (1/8, 0, 0), where it gave 11i, the lowest mode is 16 cm⁻¹.", "The zone's boundary is listed only where a wave doubles the cell. The softest mode there has 66% of its kinetic energy on F and 34% on V. F moves furthest.", "The displacements are unsettled and may be far off, and the sums at 50 to 200 K are less sure than the rest, since they rest on the longest waves, which the interpolation makes too soft.", "A mode at Γ or on the zone's boundary is too soft, beside the calculation's noise, to be sure of its frequency or that it's real.", "The remaining notes are on the crystal's structure and ground state.", "The crystal's relaxation moved far from the starting structure."]}, "run_times": {"this_property": ["r²SCAN+rVV10 single point (24 atoms, 64 k-points): 31 s on 4 vCPUs (AMD EPYC).", "r²SCAN+rVV10 single point, 184 runs: from 8 s (24 atoms, 64 k-points) to 3.8 min (192 atoms, 12 k-points) on 16 vCPUs, summing to 1.9 h.", "r²SCAN DFPT permittivity and Born charges with their ground state (24 atoms, 32 k-points, further k-points of its own for the field's response): 15 s on 16 vCPUs (AMD EPYC).", "phonopy, phonon spectrum and thermal properties from given force constants (24 atoms): 6 s on 4 vCPUs (AMD EPYC).", "phonopy, phonon density of states from given force constants (24 atoms): 3 s on 4 vCPUs (AMD EPYC).", "phonopy, phonon dispersion from given force constants (24 atoms): 2 s on 4 vCPUs (AMD EPYC).", "Together these used 30 vCPU-hours."]}}